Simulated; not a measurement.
{"formula": "Na5V2N5", "space_group": "C2/m", "property": "spin–orbit splittings at the band edges", "method": {"name": "r²SCAN with spin–orbit coupling", "program": "dft", "known_error": "In our tests on 11 semiconductors with no atom heavier than tellurium, r²SCAN's split-off energies were typically 5% under the measured ones (in Carrier and Wei, arXiv:cond-mat/0403409), while its gaps are usually too narrow, and its spin splittings have had only one test against measurement (Sakano et al., arXiv:1205.3005)."}, "notes": ["The bands, and so the gap, were made self-consistent with spin–orbit coupling, with no atom moved.", "The crystal has an inversion, which with time reversal keeps every level twofold, so no band's spins are split.", "Coordinates of k are in the reciprocal axes of the conventional cell.", "The remaining notes are on the crystal's structure and ground state.", "The gap in r²SCAN is typically 20 to 30% too narrow, by our tests."], "values": {"r²SCAN_gap_without_the_coupling_eV": 1.75, "r²SCAN_gap_with_the_coupling_eV": 1.75, "valence_top_at": "Γ", "conduction_bottom_at": "near k = (0.98, 0.38, −0.03)", "valence_spin_splitting_meV": 0, "valence_spin_splitting_coefficient_α_eV_Å": 0, "conduction_spin_splitting_meV": 0, "conduction_spin_splitting_coefficient_α_eV_Å": 0}, "structure": {"cell": {"a": 11.066, "b": 3.188, "c": 8.768, "beta": 105.04}, "sites": [["Na", "2a", 0, 0, 0], ["Na", "4i", 0.166, 0, 0.586], ["Na", "4i", 0.2662, 0, 0.8748], ["V", "4i", 0.467, 0, 0.6964], ["N", "2d", 0, 0.5, 0.5], ["N", "4i", 0.1248, 0, 0.2904], ["N", "4i", 0.4002, 0, 0.154]], "relaxed_in": "r²SCAN", "starting_structure": "a calculated one from the Alexandria database"}, "ground_state": {"method": "r²SCAN", "program": "dft", "energy_above_hull_meV_per_atom": 0, "magnetic_order": "none"}, "notes_on_the_results": {"notes": ["Without the coupling, neither edge is a threefold level that lies clear of the other bands, so no split-off energy is given."]}, "run_times": {"this_property": ["r²SCAN+SOC single point with band energies (12 atoms, 80 k-points, with a search for the band edges over many further k-points): 10 s on 16 vCPUs (AMD EPYC)."]}}